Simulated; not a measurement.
{"formula": "Sr2ZnS3", "space_group": "Pnma", "property": "electric field gradients and quadrupole couplings", "method": {"name": "r²SCAN", "program": "dft", "known_error": "In our tests on 74 crystals, 83 quadrupole couplings of various elements lay typically 10% from the measured ones, and within 25% four times in five, though small ones can be far off."}, "notes": ["The gradients are for atoms at rest. Vzz is the tensor's principal value of largest size. A coupling is the size of eQVzz/h, for the isotope's tabulated quadrupole moment Q (Stone, IAEA, INDC(NDS)-0833, 2021). A site's number counts its element's sites in the structure's order.", "The remaining notes are on the crystal's structure and ground state.", "The gap in r²SCAN is typically 20 to 30% too narrow, by our tests."], "caution": "Some of these results are doubtful; see the notes after them.", "values": {"sites": {"Sr1": {"Vzz_1e21_V_per_m2": -2.41, "asymmetry": 0.7, "isotope": "87Sr", "quadrupole_coupling_size_MHz": 17.8, "highest_NQR_line_MHz": 2.85}, "Sr2": {"Vzz_1e21_V_per_m2": -3.25, "asymmetry": 0.48, "isotope": "87Sr", "quadrupole_coupling_size_MHz": 23.9, "highest_NQR_line_MHz": 3.91}, "Zn": {"Vzz_1e21_V_per_m2": -1.9, "asymmetry": 0.06, "Vzz_axis": "at 26° to its shortest bond (to S)", "isotope": "67Zn", "quadrupole_coupling_size_MHz": 5.61, "highest_NQR_line_MHz": 1.68}, "S1": {"Vzz_1e21_V_per_m2": 7.56, "asymmetry": 0.81, "isotope": "33S", "quadrupole_coupling_size_MHz": 12.7, "highest_NQR_line_MHz": 7.01}, "S2": {"Vzz_1e21_V_per_m2": 5.93, "asymmetry": 0.1, "isotope": "33S", "quadrupole_coupling_size_MHz": 9.96, "highest_NQR_line_MHz": 4.99}, "S3": {"Vzz_1e21_V_per_m2": 5.72, "asymmetry": 0.12, "isotope": "33S", "quadrupole_coupling_size_MHz": 9.6, "highest_NQR_line_MHz": 4.81}}}, "structure": {"cell": {"a": 8.481, "b": 4.072, "c": 16.438}, "sites": [["Sr", "4c", 0.0804, 0.25, 0.2149], ["Sr", "4c", 0.2424, 0.25, 0.9579], ["Zn", "4c", 0.128, 0.25, 0.6338], ["S", "4c", 0.0061, 0.25, 0.4006], ["S", "4c", 0.1812, 0.25, 0.7737], ["S", "4c", 0.3737, 0.25, 0.5719]], "relaxed_in": "r²SCAN", "starting_structure": "a calculated one from the Materials Project"}, "ground_state": {"method": "r²SCAN", "program": "dft", "energy_above_hull_meV_per_atom": 36, "magnetic_order": "none"}, "notes_on_the_results": {"notes": ["Among the atoms of Zn, Vzz lies along 2 different directions.", "Where the asymmetry is near 1, Vzz's sign and axis say little."]}, "run_times": {"this_property": ["r²SCAN single point with electric field gradients (24 atoms, 80 k-points): 10 s on 16 vCPUs (AMD EPYC)."]}}